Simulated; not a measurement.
{"formula": "Ta3Rh4Cu", "space_group": "Pmma", "property": "electric field gradients and quadrupole couplings", "method": {"name": "r²SCAN", "program": "dft", "known_error": "In our tests on 74 crystals, 83 quadrupole couplings of various elements lay typically 10% from the measured ones, and within 25% four times in five, though small ones can be far off."}, "notes": ["The gradients are for atoms at rest. Vzz is the tensor's principal value of largest size. A coupling is the size of eQVzz/h, for the isotope's tabulated quadrupole moment Q (Stone, IAEA, INDC(NDS)-0833, 2021). A site's number counts its element's sites in the structure's order.", "Spin–orbit coupling is left out, which can move the gradients at and beside Ta. In our tests it moved some heavy elements' by next to nothing, and Bi's in Bi₂Se₃ by over half."], "structure": {"cell": {"a": 8.976, "b": 5.653, "c": 4.704}, "sites": [["Ta", "2a", 0, 0, 0], ["Ta", "2e", 0.25, 0, 0.4], ["Ta", "2f", 0.25, 0.5, 0.3493], ["Rh", "4h", 0, 0.2543, 0.5], ["Rh", "4k", 0.25, 0.2566, 0.8744], ["Cu", "2b", 0, 0.5, 0]], "relaxed_in": "r²SCAN", "starting_structure": "a calculated one from the Alexandria database"}, "values": {"sites": {"Ta1": {"Vzz_1e21_V_per_m2": 11.7, "asymmetry": 0.21, "isotope": "181Ta", "quadrupole_coupling_size_MHz": 899, "highest_NQR_line_MHz": 192}, "Ta2": {"Vzz_1e21_V_per_m2": -2.76, "asymmetry": 0.58, "isotope": "181Ta", "quadrupole_coupling_size_MHz": 212, "highest_NQR_line_MHz": 43.7}, "Ta3": {"Vzz_1e21_V_per_m2": -7.75, "asymmetry": 0.34, "isotope": "181Ta", "quadrupole_coupling_size_MHz": 594, "highest_NQR_line_MHz": 126}, "Rh1": {"Vzz_1e21_V_per_m2": 4.82, "asymmetry": 0.02}, "Rh2": {"Vzz_1e21_V_per_m2": 6.38, "asymmetry": 0.19}, "Cu": {"Vzz_1e21_V_per_m2": -1.57, "asymmetry": 0.2, "Vzz_axis": "at 33° to its shortest bond (to Rh)", "isotope": "63Cu", "quadrupole_coupling_size_MHz": 8.37, "highest_NQR_line_MHz": 4.21}}}, "ground_state": {"method": "r²SCAN", "program": "dft", "energy_above_hull_meV_per_atom": 51, "magnetic_order": "none"}, "notes_on_the_results": {"notes": ["By Löwdin's projections, Cu's d orbitals hold 9.67 electrons, and dxy + dx²−y² − (dxz + dyz)/2 − dz² is 0.00, with z along the axis of Vzz. These counts move charge from anions to cations, so they compare only between sites with like neighbours, and to about 0.03 electron. A positive imbalance makes Vzz more positive, but uneven p orbitals, which aren't counted, often outweigh it.", "At Ta1, Ta2, Ta3, Rh1 and Rh2, a coarser mesh of k-points may change the gradient by up to a quarter, or by 0.04 × 10²¹ V/m² where it is small."]}, "run_times": {"this_property": ["r²SCAN single point with electric field gradients, 2 runs (16 atoms): 35 s (392 k-points) and 54 s (792 k-points) on 16 vCPUs (Intel Xeon).", "r²SCAN single point (16 atoms, 392 k-points): 44 s on 16 vCPUs (Intel Xeon).", "Together these used 35 vCPU-minutes."]}}